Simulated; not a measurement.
{"formula": "Ni6BAs2", "space_group": "P-62m", "property": "optical response and colour of a metal", "method": {"name": "r²SCAN", "program": "dft", "known_error": "In our tests on 21 metals, its reflectance near 633 nm missed the measured one by 4 percentage points in the median, but by 19 to 28 in copper, TiN and AuAl₂, and in an earlier test by 38 in VN."}, "notes": ["The spectrum is that of independent particles, without local fields or spin–orbit coupling. The free electrons' damping isn't calculated, but taken as 0.1 eV. The transitions between bands are smeared by 0.1 eV, and their lifetimes, which would smooth peaks and dips, are left out.", "A reflectance is a flat surface's at normal incidence, and the colour is that of its mirror reflection in daylight. They and ε are means over polarisations. The film is free-standing and has that mean ε, and the sunlight is AM1.5G. The sphere is far smaller than the wavelength, and a value for a range is a mean over photon energy.", "The lowest plasmon is taken as the first energy at which ε₁ rises through zero with an ε₂ under 2, or under 5 if that zero is sharp. The strongest peak of energy loss can lie far higher. Over 8 eV ε₁ often grazes zero, so the plasmon can be many eV wide, and another zero could have counted. Its energy hasn't been tested against measurement."], "values": {"unscreened_plasma_energy_of_free_electrons_eV": 3.69, "least_unscreened_plasma_energy_over_polarisations_eV": 3.01, "polarisation_of_plasmon_and_onset": "across c", "lowest_plasmon_eV": 21.31, "interband_onset_eV": null, "reflectance_percent": {"450 nm": 54, "550 nm": 57, "633 nm": 60, "650 nm": 59}, "permittivity_at_633_nm": {"ε1": 0.56, "ε2": 30}, "interband_ε2": {"0.5 eV": 22, "0.75 eV": 33, "1 eV": 40, "1.25 eV": 36, "1.5 eV": 31, "2 eV": 29, "3 eV": 14, "5 eV": 8.1}, "colour_CIELAB": {"L*": 80, "a*": 2, "b*": 3, "C*": 4}, "sunlight_absorbed_by_an_opaque_piece_percent": 42, "daylight_through_a_10_nm_film_percent": 19, "width_of_hyperbolic_range_eV": 0.0, "absorption_of_a_small_sphere_in_water_um2_per_um3": {"400 to 700 nm": 14, "700 to 1350 nm": 3.9}, "mean_interband_ε2_from_800_to_2500_nm": 34}, "structure": {"cell": {"a": 5.975, "c": 3.155}, "sites": [["Ni", "3f", 0.3776, 0, 0], ["Ni", "3g", 0.7598, 0, 0.5], ["B", "1a", 0, 0, 0], ["As", "2d", "1/3", "2/3", 0.5]], "relaxed_in": "r²SCAN", "starting_structure": "a calculated one from the Open Quantum Materials Database"}, "ground_state": {"method": "r²SCAN", "program": "dft", "energy_above_hull_meV_per_atom": 0, "magnetic_order": "none"}, "notes_on_the_results": {"notes": ["The free electrons' plasma energy is 3.69 eV (4.0 across c and 3.0 along c). The plasmon is given for light polarised across c, where the crystal conducts best. That polarisation's ε₁ first rises through zero at 0.57 eV, but with an ε₂ of 29 that is too damped to count as a plasmon. The lowest zero that is sharp, or has little loss, is the plasmon at 21.31 eV.", "Up to 8 eV, the mean ε₂ of the transitions between bands has local peaks of 41 at 1.0 eV and 9.6 at 5.3 eV. For light polarised across c, the ε₂ of the transitions between bands is already over 1 at 0.3 eV, the lowest energy that is looked at, so no onset is given. A clear window, in which it stays under 1 just above the plasmon, is looked for only where the plasmon lies under 5 eV.", "At 633 nm, by axis, ε is 2.9 + 32i across c and −4.1 + 25i along c.", "Between 0.5 and 5 eV, a small sphere of it in water absorbs with its most prominent peak at 4.33 eV, where its cross-section for each volume is 52 μm² per μm³ and ε is −1.1 + 7.0i for the polarisation that absorbs most. The sphere's plasmon needs ε₁ near −3.5 and a small ε₂.", "From 5.31 eV to 5.81 eV, ε₁ is negative for one polarisation and positive for another, and that is the widest of several such stretches. But to count as hyperbolic it has to be larger in size than ε₂ in both, and no such range is 0.05 eV wide. Within that stretch it comes nearest at 5.61 eV, where ε is −1.1 + 7.6i across c and 1.1 + 8.4i along c."]}, "run_times": {"this_property": ["r²SCAN single point with independent-particle optics (9 atoms, 896 k-points, 135 bands, k·p interpolation between the k-points): 2.1 min on 4 vCPUs (AMD EPYC)."]}}